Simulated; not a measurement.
{"formula": "Pd2CuZn", "space_group": "P4/mmm", "property": "Bader charges", "method": {"name": "r²SCAN, with Bader's analysis of the density", "program": "our DFT code", "known_error": "In our tests on over 100 crystals, our DFT code's and VASP's mean charges of an element differed by 0.01 e in the median, and by about 0.3 e at most, in perchlorates, where our DFT code's match a calculation with all the electrons."}, "notes": ["A Bader charge is not an oxidation state: in a salt it's usually smaller, and in an alloy it also counts how the atoms share the space.", "Our own script averages the atoms' charges, and gives any maximum of the density on a bond between two like atoms of a non-metal or metalloid to those atoms.", "Electrons between the atoms, as in an electride, count as an atom's unless the density has a maximum there."], "structure": {"cell": {"a": 4.238, "c": 3.008}, "sites": [["Pd", "2e", 0, 0.5, 0.5], ["Cu", "1a", 0, 0, 0], ["Zn", "1c", 0.5, 0.5, 0]], "relaxed_in": "r²SCAN", "starting_structure": "a calculated one from the Open Quantum Materials Database"}, "values": {"mean_charges_e": {"Pd": -0.36, "Cu": 0.21, "Zn": 0.51}, "mean_basin_volumes_Å3": {"Pd": 16.1, "Cu": 11.1, "Zn": 10.8}}, "ground_state": {"method": "r²SCAN", "program": "our DFT code", "energy_above_hull_meV_per_atom": 9, "magnetic_order": "none"}, "notes_on_the_results": {"notes": ["The remaining notes are on the crystal's structure and ground state.", "The crystal lies 9 meV per atom above another structure of this formula, one from the Materials Project in space group Fm-3m."]}, "run_times": {"this_property": ["Our DFT code, r²SCAN single point with Bader charges (4 atoms, 3,630 k-points): 31 s on 4 vCPUs (Intel Xeon)."]}}